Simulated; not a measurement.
{"material": "amorphous B₆₅Al₃₅ oxide", "family": "silicate glasses and oxynitrides", "design": {"base": "Al", "second": "B", "second_percent": 65, "third": null, "third_percent": 0, "fourth": null, "fourth_percent": 0, "nitrogen": 0}, "nominal_atomic_percent": {"Al": 14.0, "B": 26.0, "O": 60.0}, "method": "One cell of this glass, which learned potentials quenched from the melt and DFT then relaxed. One cell's values scatter about the glass's. Springs kept the hot anions from pairing. So fast a quench leaves more disorder than a real glass has, and the composition may really crystallise or unmix. VASP then calculated the cells in r²SCAN+rVV10 at one k-point, without spin. A cell counts as relaxed if no force is over 0.15 eV/Å. A learned potential proposes how the ions follow a strain or a field, and directions in which it slides are pinned. That can leave one cell's modulus a fifth too high. The moduli are Voigt's averages, an upper bound. Neighbours are counted within 1.32 times the cation's usual distance to its three nearest anions, and their means are over the cations. The mean bond length averages each kind of bond's median. The formation energy is from the elements' crystals and molecules, whose runs had their own cutoff and k-meshes, with no correction. The electrons' responses are plain r²SCAN's. The spectrum is of independent electrons on a finer mesh, with the empty bands raised by HSE06's shift. Tauc's line is fitted where α is 30,000 to 200,000 per cm, and no gap is given where it ends well below the cells' lowest transitions. The index is at 633 nm, from ε∞ in a finite field, with that spectrum's dispersion.", "check_against_measurements": {"summary": "Against measurements on dense films and bulk glasses of oxides and oxynitrides, this method's mean error, and its root-mean-square error in a change, were: density 1% low and 5% (45 cases); Young's modulus 18% low and 21% (29 cases); index 1% high and 3% (34 cases); dielectric constant κ 3% low and 37% (76 cases); Tauc gap 13% low and 23% (31 cases, and 1 with no value). Over amorphous materials of all sorts, they were 1% high and 2% for 50 bond lengths, and 1% high and 13% for 53 coordination numbers. No formation energy or thermal conductivity was compared.", "properties": {"density": {"bar": "met", "least_change_taken_as_resolved": "12%"}, "Young's modulus": {"bar": "missed, with an error in a change of 21% (23% among films), against a bar of 11% and 64% for predicting no change", "least_change_taken_as_resolved": "26%"}, "refractive index": {"bar": "missed, with an error in a change of 4.1% among films, against a bar of 3.5% and 19% for predicting no change", "least_change_taken_as_resolved": "7%"}, "dielectric constant κ": {"bar": "missed, with an error in a change of 37% (45% among films), against a bar of 15% and 90% for predicting no change", "least_change_taken_as_resolved": "57%"}, "Tauc gap": {"bar": "missed, with an error in a change of 23%, against a bar of 9% and 39% for predicting no change", "least_change_taken_as_resolved": "26%"}, "mean bond length": {"bar": "missed, with an error in a change of 2.7% among films, against a bar of 2% and 22% for predicting no change", "least_change_taken_as_resolved": "4%"}, "mean coordination number": {"bar": "missed, with an error in a change of 13% (15% among films), against a bar of 10% and 69% for predicting no change", "least_change_taken_as_resolved": "17%"}}}, "atoms_in_the_cell": {"Al": 14, "B": 26, "O": 60}, "density_g_per_cm3": 2.163, "youngs_modulus_gpa": 48.718, "mean_coordination": 3.525, "mean_bond_length_angstrom": 1.56, "formation_energy_ev_per_atom": -2.712, "static_dielectric_constant": 4.483, "refractive_index": 1.513, "tauc_gap_ev": 6.644, "bulk_modulus_gpa": 26.665, "shear_modulus_gpa": 20.376, "electronic_dielectric_constant": 2.263, "hse06_gap_between_levels_at_gamma_ev": 6.045, "failures": [], "structure_from_the_learned_potential": {"cubic_cell_side_angstrom": 10.759, "positions_angstrom": {"Al": [[9.003, 8.152, 2.254], [9.727, 4.583, 8.467], [8.75, 5.823, 0.532], [5.351, 5.311, 0.931], [4.78, 5.751, 8.47], [10.18, 3.027, 5.895], [7.725, 2.619, 6.977], [0.746, 10.161, 2.36], [8.661, 0.447, 1.235], [2.596, 4.09, 2.112], [10.08, 1.434, 8.842], [6.884, 2.905, 2.573], [5.202, 1.893, 5.51], [2.761, 4.588, 10.367]], "B": [[4.143, 5.908, 3.591], [8.287, 5.483, 3.311], [2.438, 0.288, 0.025], [2.438, 2.551, 4.485], [1.411, 1.791, 6.717], [10.686, 8.08, 0.542], [2.945, 7.422, 8.654], [5.4, 7.644, 2.488], [4.856, 0.167, 0.37], [7.792, 1.347, 4.578], [0.056, 1.155, 0.857], [7.299, 5.489, 9.471], [9.899, 9.552, 8.231], [10.341, 5.59, 4.796], [4.668, 2.654, 0.79], [7.764, 10.746, 8.063], [0.689, 9.619, 4.973], [3.319, 5.765, 6.005], [2.976, 0.717, 8.414], [9.117, 9.93, 4.491], [10.274, 3.412, 0.209], [1.294, 7.319, 5.616], [5.229, 0.125, 7.518], [1.524, 5.152, 8.52], [0.883, 8.358, 9.051], [6.583, 9.478, 1.529]], "O": [[6.572, 1.926, 4.141], [4.218, 0.199, 8.476], [9.008, 5.704, 4.428], [0.203, 2.138, 7.301], [1.424, 9.979, 3.888], [4.453, 5.063, 10.15], [10.442, 8.302, 8.403], [0.337, 2.508, 0.836], [2.321, 6.686, 6.258], [5.124, 1.497, 0.256], [0.914, 8.307, 10.437], [0.069, 4.388, 5.1], [3.578, 10.451, 0.474], [9.485, 7.463, 0.41], [4.264, 7.431, 8.566], [1.168, 8.668, 5.809], [10.23, 10.281, 5.22], [8.403, 6.452, 2.283], [9.752, 4.457, 0.84], [1.955, 3.938, 8.957], [10.685, 10.619, 8.359], [1.825, 5.097, 0.961], [8.683, 5.635, 9.379], [6.498, 5.484, 8.438], [4.025, 5.2, 6.988], [10.211, 0.575, 2.129], [2.107, 8.487, 8.473], [7.997, 9.528, 1.458], [5.518, 7.007, 1.326], [9.984, 3.16, 9.586], [4.076, 5.136, 2.444], [8.052, 0.06, 4.306], [0.365, 5.387, 7.903], [7.723, 1.748, 1.679], [6.005, 8.889, 2.604], [5.608, 3.467, 1.417], [1.998, 3.073, 3.336], [8.98, 3.805, 7.115], [5.947, 10.119, 0.525], [2.315, 6.192, 9.073], [2.483, 1.194, 7.243], [9.805, 0.754, 10.613], [3.526, 5.412, 4.68], [7.481, 4.44, 3.075], [4.792, 7.118, 3.608], [7.021, 5.383, 0.085], [6.44, 10.624, 8.105], [3.729, 2.369, 4.786], [0.352, 6.723, 4.819], [9.054, 8.753, 3.864], [5.082, 0.298, 6.205], [6.086, 2.756, 6.714], [1.363, 0.285, 0.91], [2.224, 0.836, 9.57], [8.528, 9.63, 8.061], [8.345, 1.294, 8.101], [1.37, 2.17, 5.389], [0.009, 8.637, 1.822], [3.369, 3.059, 0.754], [8.631, 2.119, 5.385]]}}, "structure_relaxed_by_dft": {"cubic_cell_side_angstrom": 10.751, "positions_angstrom": {"Al": [[9.002, 8.152, 2.251], [9.736, 4.581, 8.457], [8.744, 5.82, 0.542], [5.354, 5.301, 0.926], [4.797, 5.729, 8.457], [10.179, 3.017, 5.884], [7.715, 2.626, 6.973], [0.749, 10.164, 2.378], [8.661, 0.459, 1.238], [2.574, 4.079, 2.085], [10.072, 1.435, 8.847], [6.868, 2.911, 2.57], [5.186, 1.885, 5.496], [2.759, 4.589, 10.337]], "B": [[4.136, 5.896, 3.577], [8.257, 5.488, 3.31], [2.433, 0.286, 0.028], [2.417, 2.544, 4.47], [1.398, 1.776, 6.713], [10.692, 8.085, 0.537], [2.973, 7.42, 8.651], [5.405, 7.635, 2.484], [4.853, 0.163, 0.343], [7.782, 1.344, 4.579], [0.072, 1.164, 0.868], [7.308, 5.471, 9.466], [9.896, 9.54, 8.216], [10.318, 5.595, 4.816], [4.661, 2.649, 0.766], [7.757, 10.743, 8.058], [0.697, 9.624, 5.004], [3.323, 5.75, 6.001], [2.961, 0.702, 8.407], [9.109, 9.917, 4.518], [10.28, 3.421, 0.225], [1.286, 7.318, 5.648], [5.216, 0.113, 7.508], [1.532, 5.158, 8.496], [0.898, 8.358, 9.026], [6.584, 9.477, 1.519]], "O": [[6.558, 1.923, 4.132], [4.202, 0.178, 8.475], [8.988, 5.687, 4.425], [0.196, 2.132, 7.307], [1.416, 10.004, 3.912], [4.458, 5.046, 10.135], [10.451, 8.292, 8.369], [0.358, 2.516, 0.848], [2.314, 6.656, 6.263], [5.115, 1.497, 0.218], [0.92, 8.323, 10.415], [0.067, 4.392, 5.109], [3.575, 10.438, 0.468], [9.496, 7.451, 0.417], [4.293, 7.415, 8.555], [1.197, 8.671, 5.828], [10.215, 10.265, 5.267], [8.388, 6.459, 2.282], [9.734, 4.45, 0.864], [1.96, 3.935, 8.923], [10.679, 10.611, 8.368], [1.802, 5.082, 0.93], [8.695, 5.624, 9.382], [6.509, 5.437, 8.427], [4.035, 5.183, 6.983], [10.202, 0.586, 2.141], [2.13, 8.479, 8.462], [8.004, 9.53, 1.451], [5.516, 6.995, 1.318], [10.0, 3.169, 9.586], [4.054, 5.128, 2.423], [8.033, 0.049, 4.34], [0.367, 5.41, 7.895], [7.72, 1.753, 1.692], [6.008, 8.882, 2.593], [5.598, 3.459, 1.408], [1.984, 3.061, 3.313], [8.98, 3.801, 7.116], [5.948, 10.113, 0.513], [2.336, 6.186, 9.07], [2.471, 1.174, 7.228], [9.801, 0.768, 10.611], [3.524, 5.405, 4.672], [7.426, 4.46, 3.072], [4.798, 7.101, 3.603], [7.021, 5.379, 0.09], [6.433, 10.624, 8.094], [3.706, 2.365, 4.79], [0.311, 6.746, 4.87], [9.07, 8.759, 3.854], [5.067, 0.294, 6.194], [6.075, 2.741, 6.704], [1.366, 0.294, 0.926], [2.205, 0.834, 9.564], [8.522, 9.623, 8.046], [8.344, 1.303, 8.096], [1.342, 2.167, 5.382], [0.018, 8.651, 1.816], [3.357, 3.055, 0.737], [8.623, 2.126, 5.375]]}}, "run_times": ["melt and quench on the learned potential PET-MAD-S 1.6 (with VASP's single points, to correct its pressure), 6 runs (100 atoms): 6,626 to 6,949 s each on 4 vCPUs (AMD EPYC).", "r²SCAN+rVV10 relaxation in VASP, 6 runs (100 atoms): 188 to 558 s each on 16 vCPUs (AMD EPYC, Intel Xeon).", "r²SCAN response to a field in VASP, 4 runs (100 atoms): 695 to 1,172 s each on 16 vCPUs (AMD EPYC, Intel Xeon).", "r²SCAN response to a field in VASP (again, by damped steps, as the Born charges had missed their sum rule) (100 atoms): 1,668 s on 16 vCPUs (AMD EPYC).", "r²SCAN+rVV10 force constants in VASP, 4 runs (100 atoms): 382 to 650 s each on 16 vCPUs (AMD EPYC, Intel Xeon).", "r²SCAN+rVV10 elastic constants in VASP, 6 runs (100 atoms): 567 to 838 s each on 16 vCPUs (AMD EPYC, Intel Xeon).", "HSE06 levels in VASP, 4 runs (100 atoms): 76 to 130 s each on 16 vCPUs (AMD EPYC, Intel Xeon).", "r²SCAN optical spectrum in VASP, 4 runs (100 atoms): 345 to 564 s each on 16 vCPUs (AMD EPYC, Intel Xeon)."]}